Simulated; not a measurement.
{"formula": "BaB2Se4", "space_group": "Cccm", "property": "point defect", "of": {"defect": "Si on B's site"}, "method": {"name": "HSE06 supercell at one k-point, with the atoms held where r²SCAN+rVV10 left them after a search in PBEsol, and corrected for its size", "program": "VASP 6.6.1, with our DFT code for the band gap and the permittivities, and pydefect 0.10.1 for the correction"}, "notes": ["Charges from +1 to −1 were calculated, in a supercell of 56 atoms whose images lie 11.1 Å apart. There, at one mean-value k-point, away from Γ, VASP relaxed ten defect structures with PBEsol, and then, with r²SCAN+rVV10, the best at each charge that the defect held. A relaxation stops, often at its first step in the second functional, once it is predicted to gain under 4 meV more in the first or 8 meV in the second, and that gain is counted. One that runs out of steps may have up to 50 meV left. The size correction (after Kumagai and Oba) uses a static permittivity of 7.5 to 9.9 by axis.", "Only the nearest neighbours are listed, so longer bonds may be left out.", "The remaining notes are on the crystal's structure and ground state.", "The crystal lies 16 meV per atom above another structure of this formula, one built by analogy with a form of BaB₂S₄, in space group Cc.", "The gap in r²SCAN+rVV10 is typically 20 to 30% too narrow, by our tests."], "caution": "Some of these results are doubtful; see the notes after them.", "structure": {"cell": {"a": 5.542, "b": 11.079, "c": 11.089}, "sites": [["Ba", "4a", 0, 0, 0.25], ["B", "8l", 0.0002, 0.2517, 0], ["Se", "8k", 0.25, 0.25, 0.1393], ["Se", "8l", 0.2495, 0.8894, 0]], "relaxed_in": "r²SCAN+rVV10", "starting_structure": "a calculated one, made by putting other elements into a structure from the Materials Project or the Crystallography Open Database and relaxing it with the learned potential PET-OMat"}, "values": {"host_band_gap_eV": 2.54, "stable_charges": null, "transition_levels": [{"charges": "+1/-1", "above_valence_band_eV": null, "below_conduction_band_eV": null}]}, "ground_state": {"method": "r²SCAN+rVV10", "program": "our DFT code", "energy_above_hull_meV_per_atom": 16, "magnetic_order": "none"}, "notes_on_the_results": {"notes": ["VASP then ran HSE06 on two of the defect's structures and on the perfect cell, with the atoms held. Those are the states that were stable in r²SCAN or might become so, and the hybrid hasn't tested any other charge. The valence-band top is the perfect cell's highest level, moved by r²SCAN's step from its k-point to the true top, and the gap of 2.5 eV is HSE06's by our DFT code.", "As the Fermi level rises through the gap, the defect's charge seems to go from +1 to −1. (+1/−1) isn't settled: at a charge of 0, the search for a trapped electron found only one that has at most a quarter of its orbital on any one atom, and whose depth this method can't give. Such a carrier can still be a small polaron that one atom shares with its neighbours. By r²SCAN or r²SCAN+rVV10, with the self-interaction taken out, most that we examined had over two thirds of their orbital on seven atoms. Whatever that state's energy, the charges +1 and −1 cross 2.31 eV above the valence-band top and 0.23 eV below the conduction-band bottom, so the donor level is at least that deep. The charge of −1 may not be stable at all, since the state at a charge of 0 may lie lower.", "Counting from the valence-band top, the study from r²SCAN+rVV10's energies, in the same gap, has (+1/−1) unsettled at 2.21 eV.", "At a charge of +1, it has 4 Se at 2.25 to 2.28 Å, where B had 4 Se at 2.07 Å. At a charge of −1, it has 4 Se at 2.41 to 2.70 Å and 1 B at 2.82 Å, where B had 4 Se at 2.07 Å and 1 B at 2.77 Å, and lies 0.8 Å off the site, and one Se atom has moved 1.2 Å away from the defect's site.", "HSE06 often makes so wide a gap too narrow, by a few tenths of an eV or, in the widest, by over 2 eV, so levels may lie further from one edge or both than is given, and one just inside the true gap may be missed."], "on_the_method": {"known_error": "Twenty donors' levels were 0.13 eV from measured ones on average, but the eight deeper than 0.1 eV were 0.3 off and the worst 1.2."}}, "run_times": {"this_property": ["Our DFT code, r²SCAN single point, 2 runs (14 atoms): 9 s (24 k-points) and 20 s (144 k-points) on 4 vCPUs (AMD EPYC).", "Our DFT code, r²SCAN single point with band energies (14 atoms, 24 k-points, bands at 56 k-points): 12 s on 16 vCPUs (AMD EPYC).", "Our DFT code, r²SCAN single point with band energies, 2 runs (14 atoms): 12 s (81 k-points, bands at 4 k-points) and 13 s (24 k-points, bands at 8 k-points) on 4 vCPUs.", "Our DFT code, HSE06 single point with band energies (14 atoms, 24 k-points, bands at 1 k-point): 96 s on 16 vCPUs (Intel Xeon).", "Our DFT code, r²SCAN DFPT Γ-point phonons, permittivity and Born charges with their ground state (14 atoms, 48 k-points, further k-points of its own for the field's response): 2.6 min on 16 vCPUs (Intel Xeon).", "pydefect, finite-size charge corrections, 15 runs: 2 to 4 s each on 4 vCPUs (AMD EPYC), summing to 37 s.", "Its runs, timed or not, include those on the perfect crystal, and the semilocal search for the defect's structures."]}}